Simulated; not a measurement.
{"formula": "Mg2Zn3Al", "space_group": "R-3m", "property": "Bader charges", "method": {"name": "r²SCAN, with Bader's analysis of the density", "program": "our DFT code", "known_error": "In our tests on over 100 crystals, our DFT code's and VASP's mean charges of an element differed by 0.01 e in the median, and by about 0.3 e at most, in perchlorates, where our DFT code's match a calculation with all the electrons."}, "notes": ["A Bader charge is not an oxidation state: in a salt it's usually smaller, and in an alloy it also counts how the atoms share the space.", "Our own script averages the atoms' charges, and gives any maximum of the density on a bond between two like atoms of a non-metal or metalloid to those atoms.", "Electrons between the atoms, as in an electride, count as an atom's unless the density has a maximum there."], "values": {"mean_charges_e": {"Mg": 1.56, "Zn": -1.08, "Al": 0.12}, "mean_basin_volumes_Å3": {"Mg": 6.7, "Zn": 22.7, "Al": 18.5}}, "structure": {"cell": {"a": 5.217, "c": 12.709}, "sites": [["Mg", "6c", 0, 0, 0.3746], ["Zn", "9d", 0.5, 0, 0.5], ["Al", "3a", 0, 0, 0]], "relaxed_in": "r²SCAN", "starting_structure": "a calculated one from the Alexandria database"}, "ground_state": {"method": "r²SCAN", "program": "our DFT code", "energy_above_hull_meV_per_atom": 27, "magnetic_order": "none"}, "run_times": {"this_property": ["Our DFT code, r²SCAN single point with Bader charges (6 atoms, 1,024 k-points): 16 s on 4 vCPUs (AMD EPYC)."]}}